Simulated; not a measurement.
{"step": "SiCl4* → SiCl3* + Cl*", "covered_by": "CO*, 12 in the cell, or 9.6 a nm²", "face": "tetragonal WSi₂(112)", "about": "Part of a network of reactions for the thermal atomic layer deposition of WSi2 on itself. The slab was cut from the crystal at rev-vdW-DF2's lattice (a = 3.226, c = 7.858 Å), and is 8.4 Å thick, with its lowest 57% of atoms held and Si outermost. In rev-vdW-DF2 it had the lowest surface energy of 19 endings of 9 low-index faces that aren't polar, each in its smallest cell, at chemical potentials midway between those of the film's equilibria with its two neighbouring solids. In rev-vdW-DF2's tests of this slab with Cl, CO and an adatom, a finer k-mesh than the energies' moved an energy of adsorption by up to 0.005 eV (0.3%), a wider cell (where the site was the same) by 0.04 eV (2.4%), and more held layers by 0.09 eV (5.5%), where the percentages are of those energies' mean size. Its outer atoms shift off their symmetric places, in patterns that lie within 0.02 eV a cell of one another. The film is taken to be this form of the crystal, though it may grow in another, or be amorphous.", "method": "Plane-wave PAW DFT in our DFT code. rev-vdW-DF2 made the structures and vibrations, from starts that learned potentials proposed, and r²SCAN+rVV10, optB88-vdW and RPBE are single points on those structures. optB88-vdW is close kin to rev-vdW-DF2, so their agreement shows little. RPBE has no dispersion, so it binds large fragments too weakly, to the slab and to each other. A star marks what is adsorbed. Energies are electronic, with no zero-point energy unless they say so. PET-MAD ran with D3 dispersion. The slab is W24Si60, with its lowest 48 atoms held, in a cell of 1.24 nm² by 30 Å, with a dipole correction. Its k-mesh is 2×2 shifted for structures and 3×3 for energies, which are extrapolated from a Gaussian smearing of 0.2 eV. Each energy had a search for lower electronic states. rev-vdW-DF2's also tested for a magnet, and the other methods have spin only where it found one. In a bond or a structure the slab's atoms are marked (s) and the layer's (l), and z is from the slab's highest atom under the layer alone. Atoms count as bonded within 1.22 times the sum of their covalent radii plus 0.1 Å, and hollows of different stacking aren't told apart. Wavenumbers are with the slab held still, so by the reduced mass the stretch of a bond to one of its atoms is too low, by up to about half where that atom is much the lighter. The layer is held still too, so the stretch of a heavy atom's bond to one of its light atoms can be several times too low. The layer's copies are spectators, and whatever the equation names is added to them. Every structure has that same count, which stay whole on the slab but are arranged anew, and its energy is taken against the layer alone, as its own search arranged it, which needn't be the lowest way. What is added can squeeze the spectators into the rest of a small cell, which can cost more than on a wide face at this coverage. Only a metal atom that is added, bare or in a complex, may bond to spectators, and not if one of its ligands is their like. Any other bond to one counts as another species, and so as another step. Whether such a layer would form, or last at a process's temperature, isn't tested here. Each reactant and product is at its lowest found, in a cell of its own with the whole layer. But SiCl4* was sought by landing the free molecule, so a lower form may lie behind a barrier. A path may pass through such a form, and the values still count from the given one.", "the_layer_alone_in_rev-vdW-DF2": {"copies_by_their_bonds": {"C to 2 Si": 5, "C to 1 W": 3, "C to 1 Si and 1 W": 3, "C to 1 Si": 1}, "it_rebuilds_the_face": "It moves atoms of the slab by up to about 1.7 Å."}, "search": "The learned potential PET-MAD began 36 scans and 80 guesses with the bonds half made, tried tops in 112 further arrangements of the spectators, and refined the lowest. DFT tried 2 of its lowest paths, and a lower one may exist. Moves between sites, of the spectators too, are taken to be faster than the step.", "known_errors": ["Against 15 barriers of small molecules on Ru, Rh, Ir and NiAl, derived from measurements (three are those of functionals that match molecular beams, one of them RPBE), the mean absolute error was 0.41 eV (46% of the mean size) in rev-vdW-DF2, 0.50 (55%) in r²SCAN+rVV10, 0.35 (39%) in optB88-vdW and 0.16 (18%) in RPBE. On average rev-vdW-DF2 put the 7 from the gas 0.56 eV (77%) too low, the 5 splittings on the surface 0.29 eV (31%) too low and the 3 recombinations 0.28 eV (22%) too high. In rev-vdW-DF2, 29 differences between them of over 0.2 eV (0.87 on average) were 58% off, and 86% had the right sign. So rev-vdW-DF2 missed our pass mark (0.2 eV and 25%, with differences under 50% off and 85% right in sign). RPBE met it. Trends between faces are barely tested. No measured case had a halogen, a precursor or a large ligand, or was on Mo or a silicide.", "That check is of clean faces. Among spectators only two values were checked, water's binding among O on Ru and CO's barrier to burning among O on Rh (with 0.44 of a layer, against the measured 0.5), and the mean absolute error was 0.18 eV (20% of the mean size) in rev-vdW-DF2, 0.33 (37%) in r²SCAN+rVV10, 0.18 (21%) in optB88-vdW and 0.27 (30%) in RPBE. These are too few for a pass.", "A lower arrangement may exist. A fragment that is no step's reactant has seldom had such a start.", "Of 161 random states and tops on covered faces, a search twice as long from another seed found one lower by over 0.1 eV for 29 (18%), by 1.12 eV at most, and only a higher one for 25. It found one for 1 of the 2 that had none.", "In 14 random cases with no spin in the narrower cells, VASP's r²SCAN+rVV10 gave the saddles' heights over their two ends within 0.008 eV of this program's on average (1.0% of their mean size), and 0.04 eV at worst."], "outcome": "The top is a saddle that was converged on DFT's forces, with a negative curvature along its mode. DFT relaxations from its two sides gave the structures before and after it. Those could stop at 0.05 eV/Å, so either may be a shelf and no true minimum.", "top_above_the_free_molecule_eV": {"covered": {"rev-vdW-DF2": 0.58, "r²SCAN+rVV10": 0.66, "optB88-vdW": 0.38, "RPBE": 1.13, "range": "0.75 eV, 109% of their mean size (0.28 eV without RPBE)", "signs": "agree"}, "clean": {"rev-vdW-DF2": 0.02, "r²SCAN+rVV10": 0.12, "optB88-vdW": -0.08, "RPBE": 0.99}}, "in_rev-vdW-DF2": {"apart": {"Cl*": "Cl to 1 Si"}, "along_the_path": {"before": {"eV_against_the_top_on_the_structures_mesh": -0.97, "parting_Cl1–Si2_Å": 2.07, "bonded": "no bond to the slab"}, "top": {"eV_against_the_top_on_the_structures_mesh": 0.0, "parting_Cl1–Si2_Å": 2.84, "bonded": "Cl to 1 Si"}, "after": {"eV_against_the_top_on_the_structures_mesh": -0.15, "parting_Cl1–Si2_Å": 3.64, "bonded": "Cl to 1 Si"}}, "at_the_top": {"bonds_to_the_slab_Å": {"Cl1–Si(s)": [2.13]}, "own_bonds_Å": {"Si2–Cl3": 2.04, "Si2–Cl4": 2.04, "Si2–Cl5": 2.04}, "bader_charge_e": -0.4, "bader_charges_e": {"Cl1": -0.68, "Si2": 2.31, "Cl3": -0.69, "Cl4": -0.67, "Cl5": -0.67}, "work_function_eV": {"the_layer_alone": 5.82, "with_it": 5.39}, "moment_of_the_cell_μB": 0.62, "to_the_nearest_spectators_Å": ["Cl1–C(l) 3.22", "Cl4–O(l) 3.28", "Cl5–O(l) 3.37"], "structure_Å": "Cl1 0.00 0.00 3.02; Si2 -1.91 1.45 4.54; Cl3 -1.33 0.65 6.33; Cl4 -3.94 1.34 4.31; Cl5 -1.21 3.35 4.31; Si(s) 0.11 0.42 0.93; C(l) 0.75 -1.17 0.11; O(l) -4.24 1.51 1.05; O(l) -2.50 3.73 1.22"}}, "notes": ["In rev-vdW-DF2 the reactant's state has a rearranged layer and slab, which by themselves lie 0.71 eV below those against which the top is taken. The path wasn't joined to it, so no energy or rate is taken from that state.", "On the clean face, the saddle's mode hardly changes the reacting Cl–Si distance, so it's mainly another motion, such as a turn, a slide or an approach to the slab.", "The two faces' tops are bound in unlike ways, so their difference includes a change of path."], "doubts": ["Some of these results are doubtful; see the notes after them."], "notes_on_the_results": {"doubts": ["Cl*, with the layer, moves an atom of the slab by about 1.77 Å, so it doesn't simply lie on the face as that was cut.", "The top, with the layer, moves an atom of the slab by about 1.74 Å, so it doesn't simply lie on the face as that was cut.", "The layer itself may not last. In rev-vdW-DF2 a structure of it in which one of the slab's atoms left its site lay 1.03 eV lower, and was set aside.", "Past the top one product has yet to bond to the surface. DFT didn't follow the rest of the way, so the barrier may be too low."]}, "run_times": ["a search for a fragment's layers with the learned potential PET-MAD (140 atoms): 8,206 s on 16 vCPUs (AMD EPYC).", "anneals by molecular dynamics, and relaxations with a learned potential, and not DFT (108 atoms): 87 s on one shared H100.", "relaxations with a learned potential, and not DFT (108 atoms): 2 s on one shared H100.", "rev-vdW-DF2 relaxation of a slab in our DFT code, 5 runs (108 atoms): 232 to 382 s each on 16 vCPUs (AMD EPYC, Intel Xeon).", "rev-vdW-DF2 single point on a slab in our DFT code, with a search for lower electronic states, 6 runs (108 to 113 atoms): 22 to 770 s each on 16 vCPUs (AMD EPYC, Intel Xeon).", "a search for a fragment's poses with the learned potential PET-MAD (89 atoms): 364 s on 16 vCPUs (AMD EPYC).", "a search for a step's saddles with the learned potential PET-MAD, 2 runs (89 to 113 atoms): 1,488 to 3,351 s each on 16 vCPUs (AMD EPYC, Intel Xeon).", "a search for a fragment's poses among spectators with the learned potential PET-MAD (113 atoms): 1,036 s on 16 vCPUs (Intel Xeon).", "rev-vdW-DF2 search for a saddle and its ends in our DFT code, with the learned potential PET-MAD choosing the steps, 3 runs (113 atoms): 2,110 to 6,461 s each on 16 vCPUs (Intel Xeon).", "r²SCAN+rVV10 single point on a slab in our DFT code, with a search for lower electronic states, 2 runs (108 atoms): 250 to 336 s each on 16 vCPUs (Intel Xeon).", "optB88-vdW single point on a slab in our DFT code, with a search for lower electronic states, 2 runs (108 atoms): 89 to 106 s each on 16 vCPUs (Intel Xeon).", "RPBE single point on a slab in our DFT code, with a search for lower electronic states, 2 runs (108 atoms): 67 to 69 s each on 16 vCPUs (Intel Xeon).", "rev-vdW-DF2 relaxation of a held top in our DFT code, with the learned potential PET-MAD choosing the steps (113 atoms): 187 s on 16 vCPUs (Intel Xeon).", "r²SCAN+rVV10 single point on a slab in our DFT code, with a search for lower electronic states, 2 runs (113 atoms): 418 to 882 s each on 32 vCPUs (AMD EPYC, Intel Xeon).", "optB88-vdW single point on a slab in our DFT code, with a search for lower electronic states, 2 runs (113 atoms): 246 to 312 s each on 32 vCPUs (Intel Xeon).", "RPBE single point on a slab in our DFT code, with a search for lower electronic states, 2 runs (113 atoms): 218 to 374 s each on 32 vCPUs (Intel Xeon).", "rev-vdW-DF2 force constants of an adsorbate by finite differences in our DFT code, 2 runs (113 atoms): 786 to 1,108 s each on 16 vCPUs (Intel Xeon).", "rev-vdW-DF2 single point on a slab in our DFT code, with a search for lower electronic states (113 atoms): 357 s on 32 vCPUs (Intel Xeon)."]}